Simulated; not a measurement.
{"series": "Ti(CH3CH(CH2)CH3)(CH3)Cl2* → Ti(CH3C(CH2)CH3)(CH3)Cl2* + H* (CH3CH(CH2)CH3 is isobutyl, C4H9), on the clean faces of conductors", "what_changes": "the face", "about": "These values are gathered from the members' own records, and the series may have further members that aren't given here. A pair of members is compared in the methods that have both. The methods disagree on it if two put it in opposite orders, each by more than any stated margin, and it's otherwise too close to tell if one is within that margin. Signs are counted likewise. A percentage is null where the mean size is within the margin. Agreement between methods doesn't show that they're right.", "quantities": [{"quantity": "the reaction's energy, in eV", "methods_and_checks": ["Plane-wave PAW DFT. rev-vdW-DF2 made the structures and vibrations, from starts that learned potentials proposed, and r²SCAN+rVV10, optB88-vdW and RPBE are single points on those structures. optB88-vdW is close kin to rev-vdW-DF2, so their agreement shows little, and RPBE has no dispersion, so it binds large fragments too weakly. A star marks what is adsorbed. Each fragment is alone in its cell on a clean face, where a film that grows is crowded and rough. Energies are electronic, with no zero-point energy unless they say so. Against 9 binding energies of H, O and small molecules on Ru, Rh and Ir, derived from measurements, the mean absolute error was 0.33 eV (29% of the mean size) in rev-vdW-DF2, 0.49 (43%) in r²SCAN+rVV10, 0.33 (29%) in optB88-vdW and 0.29 (25%) in RPBE. In rev-vdW-DF2, all of them were too strong. RPBE's error is mostly that of NH₃ and two alkanes, which it binds too weakly or not at all. In rev-vdW-DF2, 7 differences between them of over 0.2 eV (0.61 on average) were 25% off, and 100% had the right sign. So rev-vdW-DF2 missed our pass mark (0.2 eV and 25%, with differences under 50% off and 85% right in sign). Trends between faces are barely tested. No measured case had a halogen, a precursor or a large ligand, or was on Mo or a compound. In all 26 whole reactions that were checked against tabulated enthalpies (of metal halides, carbonyls and RuO₄), all four methods put the way from the gaseous precursor to the film too far uphill, by a mean 1.6 to 1.9 eV a molecule (47% to 57% of the mean size). Their spread doesn't show this error, and how it's shared among the steps is unknown."], "members": [{"member": "Al₃Ti(110)", "rev-vdW-DF2": 0.42, "r²SCAN+rVV10": 0.44, "optB88-vdW": 0.43, "RPBE": 0.71}, {"member": "γ-TiAl(110)", "rev-vdW-DF2": 0.14, "r²SCAN+rVV10": 0.18, "optB88-vdW": 0.16, "RPBE": 0.44}], "agreement": {"margin": 0.05, "all methods but RPBE": {"on_each_member's_sign": {"agree": 2, "disagree": 0}, "on_each_pair's_order": {"agree": 1, "disagree": 0}}, "all methods": {"on_each_member's_sign": {"agree": 2, "disagree": 0}, "on_each_pair's_order": {"agree": 1, "disagree": 0}}, "r²SCAN+rVV10 against rev-vdW-DF2": {"on_each_member's_sign": {"agree": 2, "disagree": 0}, "on_each_pair's_order": {"agree": 1, "disagree": 0}, "mean_difference": 0.03, "mean_absolute_difference_as_percent_of_the_mean_size": 10.7, "mean_absolute_difference_in_changes_between_members_as_percent_of_their_mean_size": 7.1}, "optB88-vdW against rev-vdW-DF2": {"on_each_member's_sign": {"agree": 2, "disagree": 0}, "on_each_pair's_order": {"agree": 1, "disagree": 0}, "mean_difference": 0.015, "mean_absolute_difference_as_percent_of_the_mean_size": 5.4, "mean_absolute_difference_in_changes_between_members_as_percent_of_their_mean_size": 3.6}, "RPBE against rev-vdW-DF2": {"on_each_member's_sign": {"agree": 2, "disagree": 0}, "on_each_pair's_order": {"agree": 1, "disagree": 0}, "mean_difference": 0.295, "mean_absolute_difference_as_percent_of_the_mean_size": 105.4, "mean_absolute_difference_in_changes_between_members_as_percent_of_their_mean_size": 3.6}}}, {"quantity": "the barrier, as the rise from the reactants to the highest of them, the top and the products, in eV", "methods_and_checks": ["Plane-wave PAW DFT. rev-vdW-DF2 made the structures and vibrations, from starts that learned potentials proposed, and r²SCAN+rVV10, optB88-vdW and RPBE are single points on those structures. optB88-vdW is close kin to rev-vdW-DF2, so their agreement shows little, and RPBE has no dispersion, so it binds large fragments too weakly. A star marks what is adsorbed. Each fragment is alone in its cell on a clean face, where a film that grows is crowded and rough. Energies are electronic, with no zero-point energy unless they say so. Against 15 barriers of small molecules on Ru, Rh, Ir and NiAl, derived from measurements (three are those of functionals that match molecular beams, one of them RPBE), the mean absolute error was 0.41 eV (46% of the mean size) in rev-vdW-DF2, 0.50 (55%) in r²SCAN+rVV10, 0.35 (39%) in optB88-vdW and 0.16 (18%) in RPBE. On average rev-vdW-DF2 put the 7 from the gas 0.56 eV (77%) too low, the 5 splittings on the surface 0.29 eV (31%) too low and the 3 recombinations 0.28 eV (22%) too high. In rev-vdW-DF2, 29 differences between them of over 0.2 eV (0.87 on average) were 58% off, and 86% had the right sign. So rev-vdW-DF2 missed our pass mark (0.2 eV and 25%, with differences under 50% off and 85% right in sign). RPBE met it. Trends between faces are barely tested. No measured case had a halogen, a precursor or a large ligand, or was on Mo or a silicide. In all 26 whole reactions that were checked against tabulated enthalpies (of metal halides, carbonyls and RuO₄), all four methods put the way from the gaseous precursor to the film too far uphill, by a mean 1.6 to 1.9 eV a molecule (47% to 57% of the mean size). Their spread doesn't show this error, and how it's shared among the steps is unknown."], "members": [{"member": "Al₃Ti(110)", "note": "Further bonds part past its top. The top has a moment in r²SCAN+rVV10 that differs from rev-vdW-DF2's by over 2 μB, so that energy may include the slab's own magnetism.", "rev-vdW-DF2": 0.92, "r²SCAN+rVV10": 0.83, "optB88-vdW": 0.91, "RPBE": 0.92}, {"member": "γ-TiAl(110)", "note": "Further bonds part past its top.", "rev-vdW-DF2": 0.88, "r²SCAN+rVV10": 0.9, "optB88-vdW": 0.88, "RPBE": 0.9}], "agreement": {"margin": 0.05, "all methods but RPBE": {"on_each_member's_sign": {"agree": 2, "disagree": 0}, "on_each_pair's_order": {"agree": 0, "disagree": 0, "too_close_to_tell": 1}}, "all methods": {"on_each_member's_sign": {"agree": 2, "disagree": 0}, "on_each_pair's_order": {"agree": 0, "disagree": 0, "too_close_to_tell": 1}}, "r²SCAN+rVV10 against rev-vdW-DF2": {"on_each_member's_sign": {"agree": 2, "disagree": 0}, "on_each_pair's_order": {"agree": 0, "disagree": 0, "too_close_to_tell": 1}, "mean_difference": -0.035, "mean_absolute_difference_as_percent_of_the_mean_size": 6.1, "mean_absolute_difference_in_changes_between_members_as_percent_of_their_mean_size": null}, "optB88-vdW against rev-vdW-DF2": {"on_each_member's_sign": {"agree": 2, "disagree": 0}, "on_each_pair's_order": {"agree": 0, "disagree": 0, "too_close_to_tell": 1}, "mean_difference": -0.005, "mean_absolute_difference_as_percent_of_the_mean_size": 0.6, "mean_absolute_difference_in_changes_between_members_as_percent_of_their_mean_size": null}, "RPBE against rev-vdW-DF2": {"on_each_member's_sign": {"agree": 2, "disagree": 0}, "on_each_pair's_order": {"agree": 0, "disagree": 0, "too_close_to_tell": 1}, "mean_difference": 0.01, "mean_absolute_difference_as_percent_of_the_mean_size": 1.1, "mean_absolute_difference_in_changes_between_members_as_percent_of_their_mean_size": null}}}]}